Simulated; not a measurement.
{"fragment": "OCCH2CC(O)O", "formula": "C4H2O3", "face": "Ir(100)", "about": "Part of a network of reactions for the thermal atomic layer deposition of Ir on itself. The slab was cut from the crystal at rev-vdW-DF2's lattice (a = 3.859 Å), and is 7.7 Å thick, with its lowest 60% of atoms held. In rev-vdW-DF2 its surface energy is 22% above that of the lowest face that was tried, (111). In rev-vdW-DF2's tests of this slab with Cl, CO and an adatom, a finer k-mesh than the energies' moved an energy of adsorption by up to 0.009 eV (0.5%), a wider cell (where the site was the same) by 0.02 eV (0.9%), and more held layers by 0.06 eV (3.3%), where the percentages are of those energies' mean size. This face is as it was cut. A real clean Ir(100) takes on a denser, nearly hexagonal top layer, which many adsorbates undo, and which wasn't calculated.", "method": "Plane-wave PAW DFT. rev-vdW-DF2 made the structures and vibrations, from starts that learned potentials proposed, and r²SCAN+rVV10, optB88-vdW and RPBE are single points on those structures. optB88-vdW is close kin to rev-vdW-DF2, so their agreement shows little, and RPBE has no dispersion, so it binds large fragments too weakly. A star marks what is adsorbed. Each fragment is alone in its cell on a clean face, where a film that grows is crowded and rough. Energies are electronic, with no zero-point energy unless they say so. The slab is Ir80, with its lowest 48 atoms held, in a cell of 1.19 nm² by 25 Å, with a dipole correction. Its k-mesh is 2×2 shifted for structures and 3×3 shifted for energies, which are extrapolated from a Gaussian smearing of 0.2 eV. Each energy had a search for lower electronic states. rev-vdW-DF2's also tested for a magnet, and the other methods have spin only where it found one. Free molecules and solids were relaxed in rev-vdW-DF2 too, in cells and meshes of their own, and each method has one cutoff for them and the slab. Atoms count as bonded within 1.22 times the sum of their covalent radii plus 0.1 Å, and hollows of different stacking aren't told apart. Wavenumbers are with the slab held still, so by the reduced mass the stretch of a bond to one of its atoms is too low, by up to about half where that atom is much the lighter.", "search": "The learned potential PET-MAD relaxed 112 starts, which were made by docking it at random sites. It then tried 96 changes to the lowest. Another learned potential relaxed 144 more starts. DFT relaxed 5 of the proposed structures.", "known_errors": ["Against 9 binding energies of H, O and small molecules on Ru, Rh and Ir, derived from measurements, the mean absolute error was 0.33 eV (29% of the mean size) in rev-vdW-DF2, 0.49 (43%) in r²SCAN+rVV10, 0.33 (29%) in optB88-vdW and 0.29 (25%) in RPBE. In rev-vdW-DF2, all of them were too strong. RPBE's error is mostly that of NH₃ and two alkanes, which it binds too weakly or not at all. In rev-vdW-DF2, 7 differences between them of over 0.2 eV (0.61 on average) were 25% off, and 100% had the right sign. So rev-vdW-DF2 missed our pass mark (0.2 eV and 25%, with differences under 50% off and 85% right in sign). Trends between faces are barely tested. No measured case had a halogen, a precursor or a large ligand, or was on Mo or a compound.", "A random 75 early fragments were searched again, about three times as hard and from another seed. In rev-vdW-DF2 that found a state over 0.1 eV lower (3% of a mean formation energy) in 6 of them, by at most 0.8 eV. The larger ones among them had had about 50 to 65 starts on PET-MAD, where later ones have 112."], "first_starts_that_became_something_else_on_PET-MAD": {"cyclo[C(O)CCH2C(O)O]*": 10, "OCCH2C(O)CO*": 2, "CH2CC(O)O* + CO*": 1}, "formation_energy_eV": {"reaction": "3 H2O(g) + 4 CH4(g) → OCCH2CC(O)O* + 10 H2(g)", "rev-vdW-DF2": 4.44, "r²SCAN+rVV10": 4.9, "optB88-vdW": 4.31, "RPBE": 6.48, "range": "2.17 eV, 43% of their mean size (0.59 eV without RPBE)", "signs": "agree"}, "in_rev-vdW-DF2": {"bonded": "C to 1 Ir; C to 2 Ir; O to 2 Ir", "bonds_to_the_slab_Å": {"C2–Ir(s)": [2.06], "C6–Ir(s)": [2.07, 2.11], "O9–Ir(s)": [2.1, 2.11]}, "own_bonds_Å": {"O1–C2": 1.21, "C2–C3": 1.53, "C3–H4": 1.1, "C3–H5": 1.11, "C3–C6": 1.52, "C6–C7": 1.5, "C7–O8": 1.2, "C7–O9": 1.42}, "bader_charge_e": -0.85, "bader_charges_e": {"O1": -1.04, "C2": 0.82, "C3": 0.04, "H4": 0.07, "H5": 0.07, "C6": -0.24, "C7": 1.42, "O8": -1.07, "O9": -0.93}, "work_function_eV": {"clean": 5.81, "with_it": 6.09}, "d_band_centre_of_the_bonded_atoms_when_clean_eV": -2.02, "largest_move_of_a_slab_atom_Å": 0.1, "wavenumbers_cm-1": "50 58 139 164 235 268 307 312 382 404 432 456 609 662 710 793 825 957 989 1071 1140 1251 1356 1633 1711 2911 2947", "poses_and_their_eV_above_it_on_the_structures_mesh": [["C to 1 Ir; C to 2 Ir; O to 2 Ir", 0.0], ["O to 1 Ir; C to 2 Ir (×2); O to 2 Ir", 0.02], ["O to 2 Ir (×2); C to 2 Ir (×2)", 0.33], ["O to 1 Ir; C to 2 Ir (×2); O to 2 Ir", 0.44]], "structure_Å": "O1 0.00 0.00 2.69; C2 -0.99 -0.09 1.99; C3 -2.33 -0.52 2.58; H4 -2.16 -1.45 3.16; H5 -2.58 0.25 3.34; C6 -3.50 -0.68 1.62; C7 -4.80 -0.78 2.36; O8 -4.91 -0.88 3.55; O9 -5.98 -0.75 1.59; Ir(s) -0.76 0.59 0.06; Ir(s) -3.42 -2.10 0.06; Ir(s) -3.47 0.64 0.02; Ir(s) -6.18 -2.19 0.06; Ir(s) -6.19 0.69 0.06"}, "run_times": ["a search for a fragment's poses with the learned potential PET-MAD (89 atoms): 1,645 s on 16 vCPUs (Intel Xeon).", "relaxations with a learned potential, and not DFT (89 atoms): 28 s on one shared H100.", "rev-vdW-DF2 relaxation of a slab, 6 runs (80 to 89 atoms): 58 to 524 s each on 16 vCPUs (AMD EPYC, Intel Xeon).", "rev-vdW-DF2 single point on a slab, with a search for lower electronic states, 4 runs (80 to 89 atoms): 29 to 654 s each on 16 vCPUs (AMD EPYC, Intel Xeon).", "r²SCAN+rVV10 single point on a slab, with a search for lower electronic states, 2 runs (80 to 89 atoms): 193 to 531 s each on 16 vCPUs (AMD EPYC, Intel Xeon).", "optB88-vdW single point on a slab, with a search for lower electronic states, 2 runs (80 to 89 atoms): 49 to 112 s each on 16 vCPUs (AMD EPYC, Intel Xeon).", "RPBE single point on a slab, with a search for lower electronic states, 2 runs (80 to 89 atoms): 56 to 215 s each on 16 vCPUs (AMD EPYC, Intel Xeon).", "rev-vdW-DF2 force constants of an adsorbate by finite differences in the DFT code, 2 runs (89 atoms): 510 to 1,386 s each on 16 vCPUs (AMD EPYC, Intel Xeon)."]}